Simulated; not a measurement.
{"formula": "Ba4Ta2O9", "space_group": "P6_3/m", "property": "point defect", "of": {"defect": "Ta vacancy"}, "method": {"name": "r²SCAN supercell at one k-point, searched from several starting structures in PBEsol, corrected for its size, and set against HSE06's band edges", "program": "VASP 6.6.1, with our DFT code for the band edges and the permittivity, and pydefect 0.10.1 for the correction", "known_error": "This sort of defect wasn't checked systematically, but donors' levels deeper than 0.1 eV were 0.4 eV from measured ones on average, and anion vacancies' 0.6 eV; formation energies were 0.5 eV off for Schottky and Frenkel pairs, nearly all in halides, and a like calculation of neutral oxygen vacancies was 0.8 eV off."}, "notes": ["Charges from +3 to −5 were calculated, in a supercell of 90 atoms whose images lie 10.6 Å apart. There, at one mean-value k-point, away from Γ, VASP relaxed 61 defect structures with PBEsol, and then, with r²SCAN, the best at each charge that the defect held. A relaxation stops, often at its first step in the second functional, once it is predicted to gain under 4 meV more in the first or 8 meV in the second, and that gain is counted. One that runs out of steps may have up to 50 meV left. The size correction (after Kumagai and Oba) uses a static permittivity of 13.6 to 18.7 by axis.", "Only the nearest neighbours are listed, so longer bonds may be left out.", "The remaining notes are on the crystal's structure and ground state.", "In a wide-gap oxide of Ti, V, Nb, Ta, Mo or W, the gap in r²SCAN is typically 0 to 15% below the measured edge of absorption, by our tests."], "caution": "Some of these results are doubtful; see the notes after them.", "values": {"stable_charges": null, "transition_levels": null, "formation_energy_with_fermi_level_at_valence_band_top_eV": null, "formation_energy_with_fermi_level_in_mid_gap_eV": null}, "structure": {"cell": {"a": 6.095, "c": 16.528}, "sites": [["Ba", "2a", 0, 0, 0.25], ["Ba", "2b", 0, 0, 0], ["Ba", "4f", "1/3", "2/3", 0.1336], ["Ta", "4f", "1/3", "2/3", 0.6596], ["O", "6h", 0.4738, 0.046, 0.25], ["O", "12i", 0.1089, 0.3562, 0.6084]], "relaxed_in": "r²SCAN", "starting_structure": "a calculated one from the Materials Project"}, "ground_state": {"method": "r²SCAN", "program": "our DFT code", "energy_above_hull_meV_per_atom": 0, "magnetic_order": "none"}, "notes_on_the_results": {"notes": ["The band edges are HSE06's, by our DFT code, 5.6 eV apart. Aligned by the mean electrostatic potential, HSE06's valence-band top lies 0.73 eV below r²SCAN's, and its conduction-band bottom 0.30 eV above r²SCAN's, whose gap is 4.55 eV with the supercell's settings. These values leave out spin–orbit coupling, which hardly changes the ground state's gap. Unless it is said below, a deep level stays put while those edges move, so its depth changes by that edge's shift.", "The defect's levels aren't settled, since at a charge of +1, −2 and −3 a run didn't finish or didn't settle.", "The study goes on without counting those runs of the defect, so none of the numbers below is settled. That leaves no calculated state at a charge of −2, though one there may be stable. It may lie far lower, so any formation energy below may be far too high, and any charge beyond those that were calculated is a guess. As the Fermi level rises through the gap, the defect's charge goes from +3 to +2, then +1, then 0, then −1, then −3, then −5. (+3/+2) lies 0.43 eV above the valence-band top and 5.16 eV below the conduction-band bottom. (+2/+1) lies 1.17 eV above the valence-band top and 4.42 eV below the conduction-band bottom. (+1/0) lies 1.34 eV above the valence-band top and 4.25 eV below the conduction-band bottom. (0/−1) lies 1.68 eV above the valence-band top and 3.91 eV below the conduction-band bottom. (−1/−3) isn't settled: at a charge of −2, a state that holds its hole may be missing. Whatever that state's energy, the charges −1 and −3 cross 2.69 eV above the valence-band top and 2.90 eV below the conduction-band bottom. The charge of −1 may not be stable at all, since the state at a charge of −2 may lie lower. (−3/−5) lies 3.23 eV above the valence-band top and 2.36 eV below the conduction-band bottom. It takes more than one electron at once (negative U), and there the charge −4 lies 0.27 eV higher.", "At a charge of −5, one O atom nearby moves 1.0 Å away from the site, and then has 1 Ta at 2.07 Å and 3 Ba at 2.52 to 2.71 Å, while 11 other O atoms move 0.6 to 1.0 Å. At a charge of −3, one O atom nearby moves 3.3 Å away from the site, and then has 1 O at 1.49 Å, while one other O atom moves 2.7 Å. At a charge of −1, one O atom nearby moves 1.8 Å, and then has 1 O at 1.45 Å, while 2 other O atoms move 1.6 to 1.7 Å, and 3 atoms have between them formed 2 O–O bonds of 1.46 Å. At a charge of 0, with one unpaired electron and 85% of the atoms' spin on three O, one O atom nearby moves 1.8 Å, and then has 1 O at 1.38 Å, while 2 other O atoms move 1.4 to 1.7 Å, and 3 atoms have between them formed 2 O–O bonds of 1.38 Å. At a charge of +1, one O atom nearby moves 1.4 Å, and then has 1 O at 1.38 Å, while 2 other O atoms move 0.9 to 1.0 Å, and 4 atoms have between them formed 2 O–O bonds of 1.38 Å.", "Formation energy, not settled: 2.09 eV with the Fermi level in mid-gap (0.48 eV at the valence-band top and −11.02 eV at the conduction-band bottom), under the conditions of growth that favour the defect most, with a chemical potential, counted from the element at 0 K, of −10.45 eV for Ta, in equilibrium with O₂ gas at 1000 K and 1 bar and solid BaO from the Materials Project. Under the conditions that favour it least, it costs 10.45 eV more. Where the energy is below zero, the defect would form until it had moved the Fermi level.", "At a charge of −5 the defect can capture a hole from the valence-band top, which frees 2.95 eV. Its luminescence isn't settled, since its levels aren't, so these numbers are only for information. The atoms then move, by 26.6 amu^½ Å in mass-weighted distance, and give 1.03 eV to phonons, so the emission peaks at 1.93 eV. Of that relaxation, 0.27 eV is the correction for the cell's size, mostly for the ions' polarisation beyond it. The motion and its forces are only those within the cell. By the forces that set off that motion, the phonons' mean energy is 25 meV, and so the Huang–Rhys factor is 41. That makes the band 0.38 eV wide at half its height in the cold, and 0.56 eV at 300 K. The two states' parabolas cross 0.90 eV up, which is the classical barrier to capture without light. Any error in HSE06's gap passes into these energies. This capture is at the level (−4/−5), 2.95 eV above the valence-band top and 2.64 eV below the conduction-band bottom. That isn't among the levels above, since the state at a charge of −4 misses being stable by 0.27 eV where it comes nearest. In that state, with one unpaired electron and 91% of the atoms' spin on two O, one O atom nearby moves 1.1 Å towards the site, and then has 1 Ta at 1.92 Å and 2 Ba at 2.62 to 2.73 Å, while 5 other O atoms move 0.6 to 0.9 Å.", "At a charge of +3, +1, 0, −1, −2 and −3 at least one starting structure didn't settle, or rearranged the whole cell, and is left out. At a charge of −3 or above, the vacancy's holes can bond the anions around it in many ways. So further starting structures brought those anions together, or moved one towards the empty site. The most promising new structures, if any, were also relaxed in r²SCAN, and count where it finds them clearly lower. A still lower one isn't ruled out. At a charge of −5 the correction for the cell's size is 2.7 eV. It takes the charge as a point, and hasn't been tested here at so high a charge, so what rests on that state is less sure than usual.", "These further numbers aren't settled. With a calculated band mass of 3.1 free-electron masses, a hydrogen-like model would bind the hole at a charge of −2 by roughly 1.3 eV, though it doesn't hold for so tight an orbit.", "The remaining notes are on the crystal's structure and ground state.", "The crystal's relaxation began in space group P2_1/c with 60 atoms in the primitive cell, and ended within 0.03 Å of the higher symmetry of space group P6_3/m."]}, "run_times": {"this_property": ["Our DFT code, HSE06 single point with band energies (30 atoms, 18 k-points, bands at 1 k-point): 2.2 min on 16 vCPUs (AMD EPYC).", "Our DFT code, r²SCAN single point with band energies (30 atoms, 50 k-points, bands at 4 k-points): 20 s on 4 vCPUs (AMD EPYC).", "Our DFT code, r²SCAN DFPT Γ-point phonons, permittivity and Born charges with their ground state (30 atoms, 32 k-points, further k-points of its own for the field's response): 2.1 min on 16 vCPUs (AMD EPYC).", "pydefect, finite-size charge corrections, 62 runs: 2 to 3 s each on 4 vCPUs, summing to 2.5 min.", "Its runs, timed or not, include those on the perfect crystal, and any on an element, but not those behind its hull of competing phases."]}}